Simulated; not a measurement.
{"material": "amorphous Hf₇₉Ba₁₂Al₉ oxide", "family": "amorphous high-κ oxides", "design": {"base": "Hf", "second": "Ba", "second_percent": 12, "third": "Al", "third_percent": 9, "fourth": null, "fourth_percent": 0, "nitrogen": 0}, "nominal_atomic_percent": {"Al": 3.17, "Ba": 4.23, "Hf": 27.87, "O": 64.73}, "method": "One cell of this glass, which learned potentials quenched from the melt and DFT then relaxed. One cell's values scatter about the glass's. Springs kept the hot anions from pairing. So fast a quench leaves more disorder than a real glass has, and the composition may really crystallise or unmix. VASP then calculated the cells in r²SCAN+rVV10 at one k-point, without spin. A cell counts as relaxed if no force is over 0.15 eV/Å. A learned potential proposes how the ions follow a strain or a field, and directions in which it slides are pinned. That can leave one cell's modulus a fifth too high. The moduli are Voigt's averages, an upper bound. Neighbours are counted within 1.32 times the cation's usual distance to its three nearest anions, and their means are over the cations. The mean bond length averages each kind of bond's median. The formation energy is from the elements' crystals and molecules, whose runs had their own cutoff and k-meshes, with no correction. The electrons' responses are plain r²SCAN's. The spectrum is of independent electrons on a finer mesh, with the empty bands raised by HSE06's shift. Tauc's line is fitted where α is 30,000 to 200,000 per cm, and no gap is given where it ends well below the cells' lowest transitions. The index is at 633 nm, from ε∞ in a finite field, with that spectrum's dispersion.", "check_against_measurements": {"summary": "Against measurements on dense films and bulk glasses of oxides and oxynitrides, this method's mean error, and its root-mean-square error in a change, were: density 1% low and 5% (45 cases); Young's modulus 18% low and 21% (29 cases); index 1% high and 3% (34 cases); dielectric constant κ 3% low and 37% (76 cases); Tauc gap 13% low and 23% (31 cases, and 1 with no value). Over amorphous materials of all sorts, they were 1% high and 2% for 50 bond lengths, and 1% high and 13% for 53 coordination numbers. No formation energy or thermal conductivity was compared.", "properties": {"density": {"bar": "met", "least_change_taken_as_resolved": "12%"}, "Young's modulus": {"bar": "missed, with an error in a change of 21% (23% among films), against a bar of 11% and 64% for predicting no change", "least_change_taken_as_resolved": "26%"}, "refractive index": {"bar": "missed, with an error in a change of 4.1% among films, against a bar of 3.5% and 19% for predicting no change", "least_change_taken_as_resolved": "7%"}, "dielectric constant κ": {"bar": "missed, with an error in a change of 37% (45% among films), against a bar of 15% and 90% for predicting no change", "least_change_taken_as_resolved": "57%"}, "Tauc gap": {"bar": "missed, with an error in a change of 23%, against a bar of 9% and 39% for predicting no change", "least_change_taken_as_resolved": "26%"}, "mean bond length": {"bar": "missed, with an error in a change of 2.7% among films, against a bar of 2% and 22% for predicting no change", "least_change_taken_as_resolved": "4%"}, "mean coordination number": {"bar": "missed, with an error in a change of 13% (15% among films), against a bar of 10% and 69% for predicting no change", "least_change_taken_as_resolved": "17%"}}}, "atoms_in_the_cell": {"Al": 4, "Ba": 4, "Hf": 27, "O": 64}, "density_g_per_cm3": 8.12, "youngs_modulus_gpa": 122.226, "mean_coordination": 6.286, "mean_bond_length_angstrom": 2.206, "formation_energy_ev_per_atom": -3.636, "bulk_modulus_gpa": 110.719, "shear_modulus_gpa": 46.438, "failures": [], "structure_from_the_learned_potential": {"cubic_cell_side_angstrom": 11.019, "positions_angstrom": {"Al": [[0.78, 3.715, 5.013], [0.637, 8.262, 7.184], [10.338, 9.93, 9.34], [6.865, 6.644, 9.652]], "Ba": [[5.72, 3.579, 3.172], [2.041, 10.951, 4.609], [4.951, 3.465, 9.743], [10.125, 7.024, 4.335]], "Hf": [[9.467, 7.198, 0.105], [1.677, 3.208, 2.32], [7.174, 6.785, 2.424], [9.464, 3.994, 1.971], [8.968, 1.712, 4.726], [2.795, 0.31, 0.394], [5.441, 6.054, 5.836], [4.714, 7.311, 0.654], [2.604, 10.563, 8.39], [9.1, 4.332, 9.627], [1.804, 8.087, 1.785], [8.094, 0.65, 8.312], [9.863, 9.901, 1.947], [5.119, 10.006, 2.371], [8.25, 7.987, 7.443], [0.043, 1.826, 7.388], [7.326, 10.033, 4.285], [1.464, 5.375, 0.005], [5.589, 9.864, 9.432], [2.359, 6.755, 5.296], [0.631, 5.038, 7.876], [3.733, 3.437, 6.144], [10.969, 1.822, 10.778], [3.583, 6.76, 8.413], [5.19, 0.681, 6.146], [7.685, 4.187, 6.938], [7.624, 1.342, 0.861]], "O": [[2.326, 5.103, 9.252], [6.341, 10.88, 7.723], [3.794, 8.411, 2.267], [10.122, 7.528, 6.948], [4.405, 2.008, 4.891], [2.262, 3.105, 4.238], [1.539, 3.396, 6.872], [0.559, 9.436, 2.702], [7.186, 4.898, 9.196], [6.941, 0.004, 2.212], [1.352, 8.568, 5.63], [10.098, 9.155, 10.893], [5.302, 9.303, 0.35], [1.326, 0.474, 7.079], [6.209, 2.608, 0.814], [2.774, 6.932, 0.26], [9.339, 0.993, 6.699], [4.452, 2.137, 7.47], [1.67, 6.851, 7.579], [10.842, 5.68, 9.733], [8.918, 9.699, 8.327], [0.316, 6.794, 1.038], [3.672, 10.572, 6.73], [7.169, 7.242, 0.319], [0.264, 3.734, 0.782], [6.591, 8.608, 2.99], [2.04, 9.619, 0.423], [8.668, 6.965, 9.281], [3.854, 0.485, 2.072], [9.648, 4.667, 7.563], [7.256, 6.213, 6.836], [6.508, 8.198, 8.693], [0.788, 5.41, 5.662], [10.118, 0.692, 9.197], [10.978, 3.138, 9.072], [5.481, 5.897, 1.723], [4.056, 0.256, 9.76], [3.76, 8.836, 8.878], [0.037, 4.039, 3.31], [2.804, 4.238, 1.148], [7.911, 2.667, 8.33], [8.55, 5.399, 2.983], [7.165, 0.86, 5.223], [7.894, 8.735, 5.613], [7.177, 0.24, 10.173], [4.257, 5.091, 7.528], [9.79, 0.586, 0.928], [9.024, 8.029, 2.033], [6.314, 6.206, 4.143], [5.025, 6.397, 9.866], [9.212, 10.715, 3.731], [4.026, 7.417, 6.431], [5.88, 4.015, 5.977], [8.928, 5.247, 0.446], [1.587, 0.94, 9.833], [1.361, 1.464, 1.405], [0.809, 9.362, 8.544], [8.475, 3.506, 5.288], [1.779, 6.938, 3.45], [10.931, 2.177, 5.268], [8.512, 2.392, 2.713], [3.712, 5.226, 4.945], [9.028, 2.769, 10.992], [5.243, 10.338, 4.422]]}}, "structure_relaxed_by_dft": {"cubic_cell_side_angstrom": 10.995, "positions_angstrom": {"Al": [[0.769, 3.72, 5.004], [0.637, 8.256, 7.17], [10.327, 9.913, 9.319], [6.834, 6.615, 9.624]], "Ba": [[5.75, 3.566, 3.197], [2.026, 10.937, 4.585], [4.885, 3.469, 9.734], [10.129, 7.047, 4.322]], "Hf": [[9.451, 7.177, 0.095], [1.691, 3.208, 2.317], [7.172, 6.753, 2.425], [9.452, 3.987, 1.977], [8.94, 1.682, 4.719], [2.798, 0.336, 0.388], [5.431, 6.038, 5.833], [4.728, 7.284, 0.663], [2.609, 10.564, 8.363], [9.07, 4.327, 9.609], [1.808, 8.076, 1.756], [8.084, 0.634, 8.301], [9.83, 9.875, 1.932], [5.111, 9.987, 2.357], [8.238, 7.951, 7.43], [0.029, 1.839, 7.378], [7.311, 9.989, 4.27], [1.462, 5.366, 0.004], [5.586, 9.852, 9.413], [2.364, 6.749, 5.285], [0.604, 5.064, 7.853], [3.699, 3.43, 6.126], [10.948, 1.833, 10.762], [3.57, 6.757, 8.404], [5.172, 0.669, 6.121], [7.654, 4.165, 6.94], [7.622, 1.342, 0.865]], "O": [[2.303, 5.101, 9.222], [6.323, 10.868, 7.707], [3.795, 8.394, 2.249], [10.12, 7.46, 6.979], [4.402, 2.011, 4.873], [2.25, 3.093, 4.244], [1.512, 3.409, 6.856], [0.556, 9.415, 2.678], [7.145, 4.869, 9.154], [6.948, 10.98, 2.206], [1.326, 8.559, 5.606], [10.078, 9.131, 10.866], [5.316, 9.28, 0.347], [1.315, 0.486, 7.059], [6.188, 2.595, 0.813], [2.779, 6.915, 0.249], [9.319, 0.959, 6.681], [4.393, 2.109, 7.452], [1.677, 6.857, 7.553], [10.804, 5.686, 9.72], [8.903, 9.665, 8.316], [0.321, 6.782, 1.039], [3.652, 10.525, 6.687], [7.129, 7.21, 0.319], [0.276, 3.737, 0.789], [6.566, 8.577, 2.976], [2.043, 9.615, 0.395], [8.632, 6.905, 9.26], [3.854, 0.501, 2.068], [9.617, 4.647, 7.528], [7.243, 6.193, 6.826], [6.492, 8.173, 8.672], [0.785, 5.416, 5.64], [10.102, 0.695, 9.184], [10.93, 3.152, 9.065], [5.474, 5.856, 1.73], [4.061, 0.273, 9.735], [3.753, 8.831, 8.856], [0.05, 4.041, 3.304], [2.822, 4.22, 1.122], [7.933, 2.651, 8.328], [8.548, 5.38, 3.005], [7.14, 0.836, 5.215], [7.921, 8.689, 5.588], [7.182, 0.226, 10.161], [4.216, 5.084, 7.503], [9.776, 0.586, 0.92], [9.001, 7.999, 2.022], [6.305, 6.187, 4.139], [5.009, 6.368, 9.844], [9.194, 10.687, 3.726], [4.03, 7.413, 6.421], [5.848, 4.004, 5.993], [8.901, 5.239, 0.459], [1.596, 0.986, 9.804], [1.356, 1.465, 1.405], [0.816, 9.356, 8.524], [8.407, 3.466, 5.277], [1.792, 6.945, 3.434], [10.882, 2.198, 5.267], [8.497, 2.376, 2.707], [3.699, 5.219, 4.928], [9.01, 2.777, 0.004], [5.23, 10.312, 4.406]]}}, "run_times": ["melt and quench on the learned potential PET-MAD-S 1.6 (with VASP's single points, to correct its pressure), 6 runs (97 to 102 atoms): 4,126 to 6,761 s each on 4 vCPUs (AMD EPYC, Intel Xeon).", "r²SCAN+rVV10 relaxation in VASP, 6 runs (97 to 102 atoms): 320 to 1,009 s each on 16 vCPUs (AMD EPYC, Intel Xeon).", "r²SCAN response to a field in VASP, 4 runs (97 to 102 atoms): 936 to 2,344 s each on 16 vCPUs (AMD EPYC, Intel Xeon).", "r²SCAN+rVV10 force constants in VASP, 4 runs (97 to 102 atoms): 628 to 1,338 s each on 16 vCPUs (AMD EPYC).", "r²SCAN+rVV10 elastic constants in VASP, 6 runs (97 to 102 atoms): 960 to 1,718 s each on 16 vCPUs (AMD EPYC, Intel Xeon).", "HSE06 levels in VASP, 4 runs (97 to 102 atoms): 270 to 395 s each on 16 vCPUs (AMD EPYC).", "r²SCAN optical spectrum in VASP, 4 runs (97 to 102 atoms): 654 to 1,314 s each on 16 vCPUs (AMD EPYC)."]}